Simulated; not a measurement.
{"material": "amorphous Zr₀.₉Ti₀.₁O₂ on GaN", "family": "amorphous insulators on GaN and silicon carbide", "design": {"channel": "GaN", "host": "Zr", "guest": "Ti", "share": 0.1, "nitrogen": 0}, "what": "one periodic stack of amorphous Zr₀.₉Ti₀.₁O₂ and GaN(0001), with two interfaces", "formula": "Ga120Ti4Zr31H18N120O79", "method": "Quenched from the melt with the learned potential PET-MAD, and partly relaxed in r²SCAN with the channel's inner planes held. The barriers use this stack's line-up, HSE06 edges for the channel, and dielectric-dependent PBE0 edges for the vibrating glass. The channel is two mirrored halves, whose backs are capped with hydrogen and face each other across a gap.", "check_against_measurements": {"summary": "Barriers for holes were compared with 18 photoemission values from three groups, mostly of simple oxides on GaN. A change of insulator within one group's values was 0.63 eV off, against 1.03 eV for predicting no change, but among the metal oxides alone it was hardly better than predicting no change. Barriers for electrons failed the same check (1.6 eV off, no better than no change), and oxynitrides, the interface's own dipole and the other properties are unchecked.", "properties": {"barrier for holes": {"bar": "missed, with an error in a change of 0.63 eV, where 0.5 was allowed and predicting no change gives 1.03", "least_change_taken_as_resolved": "0.65 eV"}}, "failed": {"barrier for electrons": "an error in a change of 1.63 eV, against a bar of 0.50 and 1.60 for predicting no change"}}, "known_limit": "Against 12 measured cases on GaN and SiC, ten of this method's conduction edges were within about 0.8 eV, as often high as low. MgO's was about 3 eV too low, and that of an oxide of Al and Ti 1.5 eV too high. So a change in the barrier for electrons between insulators was no better than predicting none.", "caveats": ["By our own rule, a cell is partly crystallised if its cations' strongest Bragg peak is over half a perfect crystal's. Glassy ones have 0.15 to 0.4 of it, and some lie between.", "The hybrid's gaps of these glasses can miss those of real films by about 2 eV either way. Silica's is 9.9 eV against a measured 8.9 (Afanas'ev and Stesmans, 2000), and MgO's barriers on GaN are 2.3 eV for holes and 0.1 for electrons, against a measured 1.2 and 2.8 (Supardan and colleagues, 2019)."], "against_photoemission": "This very pair wasn't compared. In the check's ZrO₂ on GaN, the insulator's conduction edge over the channel's valence edge is 0.32 eV below one group's measured value, and the barrier for holes is 0.75 eV above one group's measured value. This design may miss by another amount.", "quench_ps": 13.8, "partly_crystallised": false, "strongest_bragg_peak_of_the_cations": 0.257, "barriers_ev": {"electrons": 1.397, "holes": 0.975}, "r2scan_gap_at_one_k_point_ev": 2.047, "largest_force_left_ev_angstrom": 0.102, "structure_from_learned_potential": {"lattice_angstrom": [[9.567, 5.524, 0.0], [-9.567, 5.524, 0.0], [0.0, 0.0, 44.348]], "sites_fractional": [["Ga", 0.9977, 0.4966, 0.6314], ["Ga", 0.1658, 0.8333, 0.6292], ["Ga", 0.995, 0.9953, 0.632], ["Ga", 0.1657, 0.3329, 0.6322], ["Ga", 0.3308, 0.6651, 0.6302], ["Ga", 0.3281, 0.1615, 0.6304], ["Ga", 0.4941, 0.4964, 0.633], ["Ga", 0.6611, 0.8306, 0.6332], ["Ga", 0.4956, 0.9969, 0.6319], ["Ga", 0.6608, 0.3274, 0.6334], ["Ga", 0.829, 0.6551, 0.6369], ["Ga", 0.8322, 0.1603, 0.6309], ["N", 0.1637, 0.6646, 0.6173], ["N", 0.332, 0.9982, 0.616], ["N", 0.1609, 0.1635, 0.6182], ["N", 0.3305, 0.4982, 0.617], ["N", 0.4973, 0.8315, 0.6175], ["N", 0.4956, 0.3309, 0.6183], ["N", 0.6657, 0.6632, 0.6207], ["N", 0.8293, 0.992, 0.6172], ["N", 0.665, 0.1632, 0.6186], ["N", 0.8285, 0.4931, 0.6186], ["N", 0.9917, 0.8255, 0.619], ["N", 0.9984, 0.3307, 0.6175], ["Ga", 0.1663, 0.666, 0.5734], ["Ga", 0.3338, 0.9999, 0.5729], ["Ga", 0.1656, 0.1664, 0.574], ["Ga", 0.3332, 0.4996, 0.5736], ["Ga", 0.5003, 0.8335, 0.5738], ["Ga", 0.5, 0.3336, 0.5742], ["Ga", 0.6674, 0.6664, 0.5755], ["Ga", 0.8327, 0.9986, 0.5737], ["Ga", 0.6666, 0.1667, 0.5743], ["Ga", 0.8325, 0.4995, 0.5746], ["Ga", 0.9975, 0.8315, 0.5745], ["Ga", 0.0001, 0.3333, 0.5738], ["N", 0.0, 0.5, 0.5597], ["N", 0.1667, 0.8333, 0.5597], ["N", 0.0, 0.0, 0.5597], ["N", 0.1667, 0.3333, 0.5597], ["N", 0.3333, 0.6667, 0.5597], ["N", 0.3333, 0.1667, 0.5597], ["N", 0.5, 0.5, 0.5597], ["N", 0.6667, 0.8333, 0.5597], ["N", 0.5, 0.0, 0.5597], ["N", 0.6667, 0.3333, 0.5597], ["N", 0.8333, 0.6667, 0.5597], ["N", 0.8333, 0.1667, 0.5597], ["Ga", 0.0, 0.5, 0.5155], ["Ga", 0.1667, 0.8333, 0.5155], ["Ga", 0.0, 0.0, 0.5155], ["Ga", 0.1667, 0.3333, 0.5155], ["Ga", 0.3333, 0.6667, 0.5155], ["Ga", 0.3333, 0.1667, 0.5155], ["Ga", 0.5, 0.5, 0.5155], ["Ga", 0.6667, 0.8333, 0.5155], ["Ga", 0.5, 0.0, 0.5155], ["Ga", 0.6667, 0.3333, 0.5155], ["Ga", 0.8333, 0.6667, 0.5155], ["Ga", 0.8333, 0.1667, 0.5155], ["N", 0.1667, 0.6667, 0.5011], ["N", 0.3333, 1.0, 0.5011], ["N", 0.1667, 0.1667, 0.5011], ["N", 0.3333, 0.5, 0.5011], ["N", 0.5, 0.8333, 0.5011], ["N", 0.5, 0.3333, 0.5011], ["N", 0.6667, 0.6667, 0.5011], ["N", 0.8333, 1.0, 0.5011], ["N", 0.6667, 0.1667, 0.5011], ["N", 0.8333, 0.5, 0.5011], ["N", 0.0, 0.8333, 0.5011], ["N", 1.0, 0.3333, 0.5011], ["Ga", 0.1667, 0.6667, 0.457], ["Ga", 0.3333, 1.0, 0.457], ["Ga", 0.1667, 0.1667, 0.457], ["Ga", 0.3333, 0.5, 0.457], ["Ga", 0.5, 0.8333, 0.457], ["Ga", 0.5, 0.3333, 0.457], ["Ga", 0.6667, 0.6667, 0.457], ["Ga", 0.8333, 1.0, 0.457], ["Ga", 0.6667, 0.1667, 0.457], ["Ga", 0.8333, 0.5, 0.457], ["Ga", 0.0, 0.8333, 0.457], ["Ga", 1.0, 0.3333, 0.457], ["N", 0.0, 0.5, 0.4425], ["N", 0.1667, 0.8333, 0.4425], ["N", 0.0, 0.0, 0.4425], ["N", 0.1667, 0.3333, 0.4425], ["N", 0.3333, 0.6667, 0.4425], ["N", 0.3333, 0.1667, 0.4425], ["N", 0.5, 0.5, 0.4425], ["N", 0.6667, 0.8333, 0.4425], ["N", 0.5, 0.0, 0.4425], ["N", 0.6667, 0.3333, 0.4425], ["N", 0.8333, 0.6667, 0.4425], ["N", 0.8333, 0.1667, 0.4425], ["Ga", 0.0, 0.5, 0.3984], ["Ga", 0.1667, 0.8333, 0.3984], ["Ga", 0.0, 0.0, 0.3984], ["Ga", 0.1667, 0.3333, 0.3984], ["Ga", 0.3333, 0.6667, 0.3984], ["Ga", 0.3333, 0.1667, 0.3984], ["Ga", 0.5, 0.5, 0.3984], ["Ga", 0.6667, 0.8333, 0.3984], ["Ga", 0.5, 0.0, 0.3984], ["Ga", 0.6667, 0.3333, 0.3984], ["Ga", 0.8333, 0.6667, 0.3984], ["Ga", 0.8333, 0.1667, 0.3984], ["N", 0.1667, 0.6667, 0.384], ["N", 0.3333, 1.0, 0.384], ["N", 0.1667, 0.1667, 0.384], ["N", 0.3333, 0.5, 0.384], ["N", 0.5, 0.8333, 0.384], ["N", 0.5, 0.3333, 0.384], ["N", 0.6667, 0.6667, 0.384], ["N", 0.8333, 1.0, 0.384], ["N", 0.6667, 0.1667, 0.384], ["N", 0.8333, 0.5, 0.384], ["N", 0.0, 0.8333, 0.384], ["N", 1.0, 0.3333, 0.384], ["H", 0.3333, 1.0, 0.361], ["H", 0.1667, 0.1667, 0.361], ["H", 0.3333, 0.5, 0.361], ["H", 0.5, 0.8333, 0.361], ["H", 0.6667, 0.6667, 0.361], ["H", 0.6667, 0.1667, 0.361], ["H", 0.8333, 0.5, 0.361], ["H", 0.0, 0.8333, 0.361], ["H", 1.0, 0.3333, 0.361], ["Ga", 0.0072, 0.5077, 0.0023], ["Ga", 0.1735, 0.8351, 0.998], ["Ga", 0.0075, 0.0068, 0.9991], ["Ga", 0.1689, 0.337, 0.0054], ["Ga", 0.3392, 0.6723, 0.0018], ["Ga", 0.339, 0.1686, 0.9978], ["Ga", 0.5074, 0.504, 0.0025], ["Ga", 0.6735, 0.8412, 0.9989], ["Ga", 0.5042, 0.0028, 0.9966], ["Ga", 0.6714, 0.3369, 0.9979], ["Ga", 0.834, 0.6702, 0.9975], ["Ga", 0.8422, 0.1755, 0.9993], ["N", 0.174, 0.6739, 0.0154], ["N", 0.3383, 0.0023, 0.0133], ["N", 0.1734, 0.1685, 0.0147], ["N", 0.3403, 0.5054, 0.0157], ["N", 0.507, 0.8402, 0.0138], ["N", 0.5044, 0.3337, 0.0137], ["N", 0.6719, 0.6738, 0.0145], ["N", 0.842, 0.0084, 0.0139], ["N", 0.6708, 0.1698, 0.0124], ["N", 0.8339, 0.5047, 0.0137], ["N", 0.0042, 0.8358, 0.0119], ["N", 0.0025, 0.3393, 0.0167], ["Ga", 0.1677, 0.6683, 0.059], ["Ga", 0.3343, 0.0001, 0.0574], ["Ga", 0.1678, 0.1654, 0.0587], ["Ga", 0.3349, 0.5015, 0.0595], ["Ga", 0.5018, 0.8354, 0.058], ["Ga", 0.5004, 0.3322, 0.0581], ["Ga", 0.6683, 0.6685, 0.0584], ["Ga", 0.8348, 0.0014, 0.058], ["Ga", 0.6668, 0.1668, 0.0573], ["Ga", 0.8323, 0.5005, 0.0579], ["Ga", 0.0006, 0.8332, 0.0572], ["Ga", 0.9991, 0.3336, 0.0597], ["N", 0.0, 0.5, 0.073], ["N", 0.1667, 0.8333, 0.073], ["N", 0.0, 0.0, 0.073], ["N", 0.1667, 0.3333, 0.073], ["N", 0.3333, 0.6667, 0.073], ["N", 0.3333, 0.1667, 0.073], ["N", 0.5, 0.5, 0.073], ["N", 0.6667, 0.8333, 0.073], ["N", 0.5, 0.0, 0.073], ["N", 0.6667, 0.3333, 0.073], ["N", 0.8333, 0.6667, 0.073], ["N", 0.8333, 0.1667, 0.073], ["Ga", 0.0, 0.5, 0.1171], ["Ga", 0.1667, 0.8333, 0.1171], ["Ga", 0.0, 0.0, 0.1171], ["Ga", 0.1667, 0.3333, 0.1171], ["Ga", 0.3333, 0.6667, 0.1171], ["Ga", 0.3333, 0.1667, 0.1171], ["Ga", 0.5, 0.5, 0.1171], ["Ga", 0.6667, 0.8333, 0.1171], ["Ga", 0.5, 0.0, 0.1171], ["Ga", 0.6667, 0.3333, 0.1171], ["Ga", 0.8333, 0.6667, 0.1171], ["Ga", 0.8333, 0.1667, 0.1171], ["N", 0.1667, 0.6667, 0.1316], ["N", 0.3333, 1.0, 0.1316], ["N", 0.1667, 0.1667, 0.1316], ["N", 0.3333, 0.5, 0.1316], ["N", 0.5, 0.8333, 0.1316], ["N", 0.5, 0.3333, 0.1316], ["N", 0.6667, 0.6667, 0.1316], ["N", 0.8333, 1.0, 0.1316], ["N", 0.6667, 0.1667, 0.1316], ["N", 0.8333, 0.5, 0.1316], ["N", 0.0, 0.8333, 0.1316], ["N", 1.0, 0.3333, 0.1316], ["Ga", 0.1667, 0.6667, 0.1757], ["Ga", 0.3333, 1.0, 0.1757], ["Ga", 0.1667, 0.1667, 0.1757], ["Ga", 0.3333, 0.5, 0.1757], ["Ga", 0.5, 0.8333, 0.1757], ["Ga", 0.5, 0.3333, 0.1757], ["Ga", 0.6667, 0.6667, 0.1757], ["Ga", 0.8333, 1.0, 0.1757], ["Ga", 0.6667, 0.1667, 0.1757], ["Ga", 0.8333, 0.5, 0.1757], ["Ga", 0.0, 0.8333, 0.1757], ["Ga", 1.0, 0.3333, 0.1757], ["N", 0.0, 0.5, 0.1901], ["N", 0.1667, 0.8333, 0.1901], ["N", 0.0, 0.0, 0.1901], ["N", 0.1667, 0.3333, 0.1901], ["N", 0.3333, 0.6667, 0.1901], ["N", 0.3333, 0.1667, 0.1901], ["N", 0.5, 0.5, 0.1901], ["N", 0.6667, 0.8333, 0.1901], ["N", 0.5, 0.0, 0.1901], ["N", 0.6667, 0.3333, 0.1901], ["N", 0.8333, 0.6667, 0.1901], ["N", 0.8333, 0.1667, 0.1901], ["Ga", 0.0, 0.5, 0.2343], ["Ga", 0.1667, 0.8333, 0.2343], ["Ga", 0.0, 0.0, 0.2343], ["Ga", 0.1667, 0.3333, 0.2343], ["Ga", 0.3333, 0.6667, 0.2343], ["Ga", 0.3333, 0.1667, 0.2343], ["Ga", 0.5, 0.5, 0.2343], ["Ga", 0.6667, 0.8333, 0.2343], ["Ga", 0.5, 0.0, 0.2343], ["Ga", 0.6667, 0.3333, 0.2343], ["Ga", 0.8333, 0.6667, 0.2343], ["Ga", 0.8333, 0.1667, 0.2343], ["N", 0.1667, 0.6667, 0.2487], ["N", 0.3333, 1.0, 0.2487], ["N", 0.1667, 0.1667, 0.2487], ["N", 0.3333, 0.5, 0.2487], ["N", 0.5, 0.8333, 0.2487], ["N", 0.5, 0.3333, 0.2487], ["N", 0.6667, 0.6667, 0.2487], ["N", 0.8333, 1.0, 0.2487], ["N", 0.6667, 0.1667, 0.2487], ["N", 0.8333, 0.5, 0.2487], ["N", 0.0, 0.8333, 0.2487], ["N", 1.0, 0.3333, 0.2487], ["H", 0.3333, 1.0, 0.2717], ["H", 0.1667, 0.1667, 0.2717], ["H", 0.3333, 0.5, 0.2717], ["H", 0.5, 0.8333, 0.2717], ["H", 0.6667, 0.6667, 0.2717], ["H", 0.6667, 0.1667, 0.2717], ["H", 0.8333, 0.5, 0.2717], ["H", 0.0, 0.8333, 0.2717], ["H", 1.0, 0.3333, 0.2717], ["O", 0.0256, 0.0236, 0.9556], ["Zr", 0.8617, 0.4551, 0.8212], ["Zr", 0.122, 0.5398, 0.7668], ["O", 0.1701, 0.3445, 0.9645], ["Zr", 0.7128, 0.9277, 0.8109], ["O", 0.6588, 0.9413, 0.7289], ["Zr", 0.8361, 0.8592, 0.9304], ["O", 0.9636, 0.5811, 0.735], ["O", 0.9974, 0.9838, 0.6758], ["O", 0.9271, 0.0482, 0.901], ["O", 0.6443, 0.7677, 0.8447], ["O", 0.7025, 0.241, 0.8281], ["O", 0.7456, 0.21, 0.9085], ["Ti", 0.5796, 0.3632, 0.7701], ["Zr", 0.0442, 0.0497, 0.8569], ["O", 0.3029, 0.5905, 0.9045], ["O", 0.4772, 0.9953, 0.6731], ["O", 0.8034, 0.6741, 0.9558], ["Zr", 0.6525, 0.5162, 0.927], ["O", 0.2026, 0.7315, 0.7846], ["O", 0.1354, 0.6773, 0.8977], ["Zr", 0.6026, 0.6825, 0.7563], ["O", 0.9643, 0.4076, 0.7891], ["Zr", 0.5414, 0.1402, 0.9211], ["O", 0.5502, 0.9537, 0.8235], ["O", 0.4563, 0.4969, 0.6737], ["O", 0.4618, 0.652, 0.7228], ["O", 0.8829, 0.2194, 0.9584], ["O", 0.7802, 0.0808, 0.7821], ["Zr", 0.1953, 0.9988, 0.9301], ["O", 0.8227, 0.6059, 0.6775], ["O", 0.0195, 0.8591, 0.8452], ["Zr", 0.9692, 0.69, 0.8811], ["O", 0.8542, 0.0616, 0.8439], ["O", 0.5544, 0.0992, 0.8732], ["O", 0.5242, 0.0597, 0.7287], ["O", 0.0518, 0.8259, 0.7197], ["O", 0.302, 0.1215, 0.6712], ["O", 0.9378, 0.6464, 0.7947], ["Ti", 0.1008, 0.7965, 0.8144], ["O", 0.0302, 0.3737, 0.9087], ["O", 0.7593, 0.7667, 0.7916], ["Ti", 0.1444, 0.9759, 0.6946], ["O", 0.0663, 0.6361, 0.8415], ["O", 0.1984, 0.3683, 0.8535], ["O", 0.4133, 0.2372, 0.8438], ["O", 0.7121, 0.7064, 0.9016], ["O", 0.929, 0.3779, 0.8571], ["O", 0.8166, 0.3137, 0.7126], ["Zr", 0.9179, 0.7381, 0.7563], ["O", 0.6538, 0.8586, 0.6743], ["Zr", 0.2315, 0.1136, 0.7753], ["Zr", 0.4835, 0.1131, 0.8331], ["Zr", 0.3239, 0.7871, 0.9257], ["O", 0.4686, 0.4925, 0.845], ["Zr", 0.6615, 0.6028, 0.8252], ["O", 0.7089, 0.8697, 0.9585], ["O", 0.2448, 0.2923, 0.7706], ["O", 0.2667, 0.539, 0.7952], ["O", 0.1555, 0.1449, 0.8188], ["O", 0.6806, 0.3428, 0.9544], ["O", 0.5064, 0.4985, 0.9603], ["O", 0.0121, 0.529, 0.9619], ["Zr", 0.3696, 0.3188, 0.8803], ["O", 0.5217, 0.3099, 0.9057], ["O", 0.528, 0.7793, 0.7835], ["O", 0.8707, 0.1484, 0.6705], ["Zr", 0.9926, 0.3176, 0.6978], ["Zr", 0.1095, 0.6773, 0.7017], ["O", 0.8331, 0.5231, 0.908], ["Zr", 0.4792, 0.863, 0.7052], ["Zr", 0.3715, 0.7689, 0.8116], ["Zr", 0.7702, 0.1766, 0.8644], ["O", 0.4776, 0.5121, 0.9043], ["O", 0.2578, 0.0831, 0.7272], ["Zr", 0.2995, 0.3883, 0.8125], ["O", 0.3377, 0.15, 0.956], ["O", 0.0146, 0.5, 0.6731], ["Zr", 0.8216, 0.9657, 0.7026], ["O", 0.3331, 0.6696, 0.6727], ["O", 0.6773, 0.4425, 0.8052], ["O", 0.5352, 0.3397, 0.7256], ["O", 0.9192, 0.1517, 0.7269], ["O", 0.8069, 0.8188, 0.7324], ["O", 0.5083, 0.5092, 0.7845], ["O", 0.2973, 0.9193, 0.8229], ["Zr", 0.8822, 0.3964, 0.934], ["O", 0.2033, 0.1048, 0.8846], ["O", 0.3419, 0.9747, 0.9083], ["Zr", 0.4611, 0.1628, 0.702], ["Zr", 0.0287, 0.2088, 0.9314], ["O", 0.5088, 0.8425, 0.9034], ["Zr", 0.3331, 0.4862, 0.9401], ["Zr", 0.1432, 0.5126, 0.8715], ["O", 0.1641, 0.8398, 0.671], ["Zr", 0.5091, 0.6919, 0.8807], ["O", 0.2877, 0.7759, 0.723], ["O", 0.3413, 0.6657, 0.9598], ["O", 0.0778, 0.9044, 0.7815], ["O", 0.7159, 0.5643, 0.7464], ["O", 0.1938, 0.8418, 0.9557], ["O", 0.2305, 0.3065, 0.9139], ["Ti", 0.3362, 0.5269, 0.6941], ["O", 0.8023, 0.5821, 0.8505], ["O", 0.1752, 0.3586, 0.674], ["O", 0.343, 0.6687, 0.8503], ["O", 0.1549, 0.4848, 0.7232], ["Zr", 0.7325, 0.1493, 0.7464], ["O", 0.5022, 0.999, 0.9548], ["O", 0.0071, 0.8482, 0.9084], ["Zr", 0.7498, 0.4585, 0.7099], ["O", 0.6241, 0.3096, 0.6745], ["O", 0.4338, 0.1877, 0.7851], ["O", 0.6988, 0.3044, 0.7622]]}, "structure_after_r2scan": {"lattice_angstrom": [[9.567, 5.524, 0.0], [-9.567, 5.524, 0.0], [0.0, 0.0, 44.348]], "sites_fractional": [["Ga", 0.9958, 0.496, 0.6322], ["Ga", 0.1652, 0.8324, 0.6296], ["Ga", 0.9953, 0.9952, 0.6326], ["Ga", 0.1648, 0.3326, 0.6326], ["Ga", 0.3299, 0.6647, 0.6307], ["Ga", 0.3281, 0.161, 0.6308], ["Ga", 0.4932, 0.4959, 0.6334], ["Ga", 0.6605, 0.8301, 0.6335], ["Ga", 0.4952, 0.9965, 0.6321], ["Ga", 0.6609, 0.3274, 0.6334], ["Ga", 0.8274, 0.6554, 0.6367], ["Ga", 0.8311, 0.1597, 0.6314], ["N", 0.1624, 0.6633, 0.6177], ["N", 0.3314, 0.9975, 0.6162], ["N", 0.161, 0.1636, 0.6186], ["N", 0.3296, 0.4982, 0.6173], ["N", 0.4966, 0.8309, 0.6177], ["N", 0.4953, 0.3306, 0.6186], ["N", 0.6641, 0.6627, 0.6205], ["N", 0.8295, 0.9919, 0.6177], ["N", 0.6644, 0.1627, 0.6186], ["N", 0.8279, 0.4935, 0.6187], ["N", 0.992, 0.826, 0.6192], ["N", 0.9975, 0.3306, 0.6179], ["Ga", 0.1661, 0.6658, 0.5737], ["Ga", 0.3337, 0.9999, 0.5731], ["Ga", 0.1656, 0.1665, 0.5742], ["Ga", 0.3331, 0.4996, 0.5738], ["Ga", 0.5001, 0.8334, 0.5739], ["Ga", 0.4998, 0.3336, 0.5744], ["Ga", 0.667, 0.6664, 0.5754], ["Ga", 0.8328, 0.9986, 0.574], ["Ga", 0.6665, 0.1666, 0.5744], ["Ga", 0.8325, 0.4995, 0.5747], ["Ga", 0.9976, 0.8317, 0.5746], ["Ga", 0.0, 0.3334, 0.5741], ["N", 0.0, 0.5, 0.5597], ["N", 0.1667, 0.8333, 0.5597], ["N", 0.0, 0.0, 0.5597], ["N", 0.1667, 0.3333, 0.5597], ["N", 0.3333, 0.6667, 0.5597], ["N", 0.3333, 0.1667, 0.5597], ["N", 0.5, 0.5, 0.5597], ["N", 0.6667, 0.8333, 0.5597], ["N", 0.5, 0.0, 0.5597], ["N", 0.6667, 0.3333, 0.5597], ["N", 0.8333, 0.6667, 0.5597], ["N", 0.8333, 0.1667, 0.5597], ["Ga", 0.0, 0.5, 0.5155], ["Ga", 0.1667, 0.8333, 0.5155], ["Ga", 0.0, 0.0, 0.5155], ["Ga", 0.1667, 0.3333, 0.5155], ["Ga", 0.3333, 0.6667, 0.5155], ["Ga", 0.3333, 0.1667, 0.5155], ["Ga", 0.5, 0.5, 0.5155], ["Ga", 0.6667, 0.8333, 0.5155], ["Ga", 0.5, 0.0, 0.5155], ["Ga", 0.6667, 0.3333, 0.5155], ["Ga", 0.8333, 0.6667, 0.5155], ["Ga", 0.8333, 0.1667, 0.5155], ["N", 0.1667, 0.6667, 0.5011], ["N", 0.3333, 1.0, 0.5011], ["N", 0.1667, 0.1667, 0.5011], ["N", 0.3333, 0.5, 0.5011], ["N", 0.5, 0.8333, 0.5011], ["N", 0.5, 0.3333, 0.5011], ["N", 0.6667, 0.6667, 0.5011], ["N", 0.8333, 1.0, 0.5011], ["N", 0.6667, 0.1667, 0.5011], ["N", 0.8333, 0.5, 0.5011], ["N", 0.0, 0.8333, 0.5011], ["N", 1.0, 0.3333, 0.5011], ["Ga", 0.1667, 0.6667, 0.457], ["Ga", 0.3333, 1.0, 0.457], ["Ga", 0.1667, 0.1667, 0.457], ["Ga", 0.3333, 0.5, 0.457], ["Ga", 0.5, 0.8333, 0.457], ["Ga", 0.5, 0.3333, 0.457], ["Ga", 0.6667, 0.6667, 0.457], ["Ga", 0.8333, 1.0, 0.457], ["Ga", 0.6667, 0.1667, 0.457], ["Ga", 0.8333, 0.5, 0.457], ["Ga", 0.0, 0.8333, 0.457], ["Ga", 1.0, 0.3333, 0.457], ["N", 0.0, 0.5, 0.4425], ["N", 0.1667, 0.8333, 0.4425], ["N", 0.0, 0.0, 0.4425], ["N", 0.1667, 0.3333, 0.4425], ["N", 0.3333, 0.6667, 0.4425], ["N", 0.3333, 0.1667, 0.4425], ["N", 0.5, 0.5, 0.4425], ["N", 0.6667, 0.8333, 0.4425], ["N", 0.5, 0.0, 0.4425], ["N", 0.6667, 0.3333, 0.4425], ["N", 0.8333, 0.6667, 0.4425], ["N", 0.8333, 0.1667, 0.4425], ["Ga", 0.0, 0.5, 0.3984], ["Ga", 0.1667, 0.8333, 0.3984], ["Ga", 0.0, 0.0, 0.3984], ["Ga", 0.1667, 0.3333, 0.3984], ["Ga", 0.3333, 0.6667, 0.3984], ["Ga", 0.3333, 0.1667, 0.3984], ["Ga", 0.5, 0.5, 0.3984], ["Ga", 0.6667, 0.8333, 0.3984], ["Ga", 0.5, 0.0, 0.3984], ["Ga", 0.6667, 0.3333, 0.3984], ["Ga", 0.8333, 0.6667, 0.3984], ["Ga", 0.8333, 0.1667, 0.3984], ["N", 0.1667, 0.6667, 0.384], ["N", 0.3333, 1.0, 0.384], ["N", 0.1667, 0.1667, 0.384], ["N", 0.3333, 0.5, 0.384], ["N", 0.5, 0.8333, 0.384], ["N", 0.5, 0.3333, 0.384], ["N", 0.6667, 0.6667, 0.384], ["N", 0.8333, 1.0, 0.384], ["N", 0.6667, 0.1667, 0.384], ["N", 0.8333, 0.5, 0.384], ["N", 0.0, 0.8333, 0.384], ["N", 1.0, 0.3333, 0.384], ["H", 0.3333, 1.0, 0.361], ["H", 0.1667, 0.1667, 0.361], ["H", 0.3333, 0.5, 0.361], ["H", 0.5, 0.8333, 0.361], ["H", 0.6667, 0.6667, 0.361], ["H", 0.6667, 0.1667, 0.361], ["H", 0.8333, 0.5, 0.361], ["H", 0.0, 0.8333, 0.361], ["H", 1.0, 0.3333, 0.361], ["Ga", 0.0057, 0.5069, 0.0026], ["Ga", 0.1728, 0.8349, 0.9982], ["Ga", 0.0063, 0.0063, 0.9994], ["Ga", 0.1678, 0.3365, 0.0057], ["Ga", 0.3379, 0.6719, 0.0019], ["Ga", 0.3367, 0.1673, 0.9986], ["Ga", 0.5061, 0.5034, 0.0028], ["Ga", 0.6727, 0.8409, 0.9994], ["Ga", 0.5038, 0.0035, 0.9973], ["Ga", 0.6711, 0.3368, 0.9981], ["Ga", 0.8326, 0.6695, 0.9978], ["Ga", 0.8415, 0.1753, 0.9996], ["N", 0.173, 0.6734, 0.0155], ["N", 0.3375, 0.0017, 0.0138], ["N", 0.172, 0.1682, 0.0151], ["N", 0.3395, 0.5054, 0.0159], ["N", 0.5059, 0.8398, 0.0139], ["N", 0.5036, 0.3331, 0.0139], ["N", 0.6707, 0.6731, 0.0148], ["N", 0.8413, 0.0083, 0.0142], ["N", 0.6708, 0.1703, 0.0128], ["N", 0.8333, 0.5046, 0.0141], ["N", 0.0034, 0.8356, 0.0121], ["N", 0.0019, 0.3392, 0.0169], ["Ga", 0.1676, 0.6683, 0.059], ["Ga", 0.3341, 0.9999, 0.0576], ["Ga", 0.1675, 0.1654, 0.0588], ["Ga", 0.3348, 0.5016, 0.0595], ["Ga", 0.5015, 0.8353, 0.058], ["Ga", 0.5004, 0.3321, 0.0581], ["Ga", 0.6681, 0.6684, 0.0585], ["Ga", 0.8348, 0.0015, 0.0581], ["Ga", 0.6668, 0.167, 0.0574], ["Ga", 0.8322, 0.5006, 0.058], ["Ga", 0.0004, 0.8331, 0.0573], ["Ga", 0.9989, 0.3336, 0.0598], ["N", 0.0, 0.5, 0.073], ["N", 0.1667, 0.8333, 0.073], ["N", 0.0, 0.0, 0.073], ["N", 0.1667, 0.3333, 0.073], ["N", 0.3333, 0.6667, 0.073], ["N", 0.3333, 0.1667, 0.073], ["N", 0.5, 0.5, 0.073], ["N", 0.6667, 0.8333, 0.073], ["N", 0.5, 0.0, 0.073], ["N", 0.6667, 0.3333, 0.073], ["N", 0.8333, 0.6667, 0.073], ["N", 0.8333, 0.1667, 0.073], ["Ga", 0.0, 0.5, 0.1171], ["Ga", 0.1667, 0.8333, 0.1171], ["Ga", 0.0, 0.0, 0.1171], ["Ga", 0.1667, 0.3333, 0.1171], ["Ga", 0.3333, 0.6667, 0.1171], ["Ga", 0.3333, 0.1667, 0.1171], ["Ga", 0.5, 0.5, 0.1171], ["Ga", 0.6667, 0.8333, 0.1171], ["Ga", 0.5, 0.0, 0.1171], ["Ga", 0.6667, 0.3333, 0.1171], ["Ga", 0.8333, 0.6667, 0.1171], ["Ga", 0.8333, 0.1667, 0.1171], ["N", 0.1667, 0.6667, 0.1316], ["N", 0.3333, 1.0, 0.1316], ["N", 0.1667, 0.1667, 0.1316], ["N", 0.3333, 0.5, 0.1316], ["N", 0.5, 0.8333, 0.1316], ["N", 0.5, 0.3333, 0.1316], ["N", 0.6667, 0.6667, 0.1316], ["N", 0.8333, 1.0, 0.1316], ["N", 0.6667, 0.1667, 0.1316], ["N", 0.8333, 0.5, 0.1316], ["N", 0.0, 0.8333, 0.1316], ["N", 1.0, 0.3333, 0.1316], ["Ga", 0.1667, 0.6667, 0.1757], ["Ga", 0.3333, 1.0, 0.1757], ["Ga", 0.1667, 0.1667, 0.1757], ["Ga", 0.3333, 0.5, 0.1757], ["Ga", 0.5, 0.8333, 0.1757], ["Ga", 0.5, 0.3333, 0.1757], ["Ga", 0.6667, 0.6667, 0.1757], ["Ga", 0.8333, 1.0, 0.1757], ["Ga", 0.6667, 0.1667, 0.1757], ["Ga", 0.8333, 0.5, 0.1757], ["Ga", 0.0, 0.8333, 0.1757], ["Ga", 1.0, 0.3333, 0.1757], ["N", 0.0, 0.5, 0.1901], ["N", 0.1667, 0.8333, 0.1901], ["N", 0.0, 0.0, 0.1901], ["N", 0.1667, 0.3333, 0.1901], ["N", 0.3333, 0.6667, 0.1901], ["N", 0.3333, 0.1667, 0.1901], ["N", 0.5, 0.5, 0.1901], ["N", 0.6667, 0.8333, 0.1901], ["N", 0.5, 0.0, 0.1901], ["N", 0.6667, 0.3333, 0.1901], ["N", 0.8333, 0.6667, 0.1901], ["N", 0.8333, 0.1667, 0.1901], ["Ga", 0.0, 0.5, 0.2343], ["Ga", 0.1667, 0.8333, 0.2343], ["Ga", 0.0, 0.0, 0.2343], ["Ga", 0.1667, 0.3333, 0.2343], ["Ga", 0.3333, 0.6667, 0.2343], ["Ga", 0.3333, 0.1667, 0.2343], ["Ga", 0.5, 0.5, 0.2343], ["Ga", 0.6667, 0.8333, 0.2343], ["Ga", 0.5, 0.0, 0.2343], ["Ga", 0.6667, 0.3333, 0.2343], ["Ga", 0.8333, 0.6667, 0.2343], ["Ga", 0.8333, 0.1667, 0.2343], ["N", 0.1667, 0.6667, 0.2487], ["N", 0.3333, 1.0, 0.2487], ["N", 0.1667, 0.1667, 0.2487], ["N", 0.3333, 0.5, 0.2487], ["N", 0.5, 0.8333, 0.2487], ["N", 0.5, 0.3333, 0.2487], ["N", 0.6667, 0.6667, 0.2487], ["N", 0.8333, 1.0, 0.2487], ["N", 0.6667, 0.1667, 0.2487], ["N", 0.8333, 0.5, 0.2487], ["N", 0.0, 0.8333, 0.2487], ["N", 1.0, 0.3333, 0.2487], ["H", 0.3333, 1.0, 0.2717], ["H", 0.1667, 0.1667, 0.2717], ["H", 0.3333, 0.5, 0.2717], ["H", 0.5, 0.8333, 0.2717], ["H", 0.6667, 0.6667, 0.2717], ["H", 0.6667, 0.1667, 0.2717], ["H", 0.8333, 0.5, 0.2717], ["H", 0.0, 0.8333, 0.2717], ["H", 1.0, 0.3333, 0.2717], ["O", 0.0206, 0.0201, 0.9562], ["Zr", 0.8585, 0.4495, 0.8217], ["Zr", 0.1195, 0.5339, 0.767], ["O", 0.1678, 0.3425, 0.9649], ["Zr", 0.7114, 0.9191, 0.811], ["O", 0.6586, 0.9347, 0.7295], ["Zr", 0.8314, 0.8573, 0.9305], ["O", 0.9669, 0.5827, 0.7355], ["O", 0.9984, 0.9843, 0.6762], ["O", 0.9213, 0.0444, 0.9017], ["O", 0.6393, 0.7586, 0.8448], ["O", 0.7019, 0.2374, 0.8296], ["O", 0.746, 0.2087, 0.9088], ["Ti", 0.5795, 0.355, 0.7707], ["Zr", 0.0425, 0.0468, 0.8563], ["O", 0.2987, 0.5856, 0.9046], ["O", 0.4785, 0.9942, 0.6733], ["O", 0.7984, 0.6706, 0.9565], ["Zr", 0.6484, 0.5119, 0.9276], ["O", 0.1983, 0.7242, 0.7852], ["O", 0.128, 0.6699, 0.8985], ["Zr", 0.6016, 0.6767, 0.7562], ["O", 0.9624, 0.4041, 0.7897], ["Zr", 0.5401, 0.1337, 0.9206], ["O", 0.5502, 0.9473, 0.8234], ["O", 0.4534, 0.4935, 0.6739], ["O", 0.4584, 0.6477, 0.7229], ["O", 0.8817, 0.2184, 0.9589], ["O", 0.7855, 0.0738, 0.7825], ["Zr", 0.1913, 0.9957, 0.9301], ["O", 0.8172, 0.6107, 0.6775], ["O", 0.0187, 0.8561, 0.8458], ["Zr", 0.9642, 0.6864, 0.8813], ["O", 0.8519, 0.0527, 0.8443], ["O", 0.5545, 0.088, 0.8735], ["O", 0.5235, 0.0535, 0.7291], ["O", 0.0555, 0.8273, 0.7201], ["O", 0.305, 0.1224, 0.6715], ["O", 0.9349, 0.6433, 0.7952], ["Ti", 0.0987, 0.7911, 0.8148], ["O", 0.0313, 0.3727, 0.9095], ["O", 0.7569, 0.7603, 0.7916], ["Ti", 0.1468, 0.9752, 0.6946], ["O", 0.0621, 0.6329, 0.8422], ["O", 0.1968, 0.3647, 0.854], ["O", 0.4119, 0.2204, 0.8475], ["O", 0.705, 0.7034, 0.9025], ["O", 0.9275, 0.3745, 0.8579], ["O", 0.8176, 0.3146, 0.7163], ["Zr", 0.9188, 0.7363, 0.7567], ["O", 0.6519, 0.8536, 0.6747], ["Zr", 0.2267, 0.1107, 0.7745], ["Zr", 0.4823, 0.1043, 0.8332], ["Zr", 0.3148, 0.7788, 0.9254], ["O", 0.4638, 0.4794, 0.8448], ["Zr", 0.6561, 0.5948, 0.825], ["O", 0.7062, 0.8672, 0.9592], ["O", 0.235, 0.2872, 0.7703], ["O", 0.2629, 0.534, 0.7961], ["O", 0.1592, 0.1452, 0.8194], ["O", 0.6822, 0.3455, 0.9552], ["O", 0.5014, 0.495, 0.9609], ["O", 0.0085, 0.5246, 0.9623], ["Zr", 0.3661, 0.3127, 0.881], ["O", 0.5157, 0.3031, 0.9075], ["O", 0.5263, 0.7713, 0.7836], ["O", 0.8631, 0.1471, 0.6713], ["Zr", 0.9876, 0.3143, 0.6984], ["Zr", 0.1137, 0.6776, 0.7024], ["O", 0.8284, 0.5216, 0.9084], ["Zr", 0.4799, 0.8597, 0.7054], ["Zr", 0.3698, 0.763, 0.8115], ["Zr", 0.7697, 0.1706, 0.865], ["O", 0.4731, 0.5067, 0.9046], ["O", 0.2625, 0.0817, 0.7271], ["Zr", 0.2955, 0.3825, 0.8124], ["O", 0.326, 0.1434, 0.9572], ["O", 0.0037, 0.4976, 0.6742], ["Zr", 0.8205, 0.9608, 0.7028], ["O", 0.3285, 0.6682, 0.6733], ["O", 0.6751, 0.4362, 0.8056], ["O", 0.5444, 0.3341, 0.7261], ["O", 0.92, 0.1472, 0.727], ["O", 0.8063, 0.8142, 0.7326], ["O", 0.5056, 0.504, 0.7844], ["O", 0.2954, 0.9108, 0.8236], ["Zr", 0.8812, 0.3963, 0.9336], ["O", 0.1948, 0.0989, 0.8855], ["O", 0.3385, 0.9696, 0.9088], ["Zr", 0.4654, 0.1589, 0.7017], ["Zr", 0.0256, 0.2056, 0.9316], ["O", 0.5041, 0.8351, 0.9046], ["Zr", 0.3291, 0.4823, 0.9402], ["Zr", 0.1404, 0.5085, 0.8713], ["O", 0.1655, 0.838, 0.6713], ["Zr", 0.5059, 0.6879, 0.8813], ["O", 0.2899, 0.7757, 0.724], ["O", 0.3367, 0.6623, 0.9601], ["O", 0.0763, 0.9019, 0.7822], ["O", 0.7178, 0.5589, 0.7469], ["O", 0.1917, 0.8387, 0.9562], ["O", 0.2283, 0.3004, 0.9151], ["Ti", 0.333, 0.5241, 0.6942], ["O", 0.7968, 0.5769, 0.8508], ["O", 0.1705, 0.3577, 0.6742], ["O", 0.3402, 0.6661, 0.8506], ["O", 0.1527, 0.4836, 0.723], ["Zr", 0.7326, 0.1418, 0.7476], ["O", 0.5045, 0.0047, 0.9557], ["O", 0.0014, 0.8409, 0.9097], ["Zr", 0.754, 0.4616, 0.7089], ["O", 0.6307, 0.3093, 0.6746], ["O", 0.4247, 0.1893, 0.787], ["O", 0.6853, 0.2781, 0.7671]]}, "definitions": "The barrier for holes is the channel's valence edge less the insulator's, and that for electrons is the insulator's conduction edge less the channel's. By our own rule, the glass's valence edge passes over one filled level for every 20 anions, which in oxides usually puts it 0.2 to 0.7 eV under the highest, and with nitrogen can put it further. Its conduction edge passes over up to as many empty levels that are spread over fewer than ten atoms.", "run_times": ["r²SCAN and HSE06 on the channel's crystal (4 atoms): 11 s on 16 vCPUs (Intel Xeon).", "melt, quench and vibrations of the glass with PET-MAD, 6 runs (99 atoms): 1,673 to 2,534 s each on 4 vCPUs (AMD EPYC, Intel Xeon).", "r²SCAN relaxation of the glass in the DFT code, 6 runs (99 atoms): 88 to 442 s each on 16 vCPUs (AMD EPYC, Intel Xeon).", "levels of the glass in the DFT code, once with HSE06 and twice with dielectric-dependent PBE0, 6 runs (99 atoms): 208 to 513 s each on 16 vCPUs (AMD EPYC, Intel Xeon).", "melt and quench of the insulator on the channel with PET-MAD, 10 runs (282 atoms): 1,177 to 1,842 s each on 16 vCPUs (AMD EPYC).", "r²SCAN relaxation of the stack in the DFT code, 10 runs (372 atoms): 334 to 825 s each on 16 vCPUs (AMD EPYC, Intel Xeon)."]}